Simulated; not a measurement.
{"formula": "Ru2O5", "space_group": "C2/c", "property": "band gap", "method": {"name": "HSE06, without phonons or spin–orbit coupling", "program": "dft", "known_error": "In our one test on a magnet of a 4d or 5d metal HSE06's gap was about 2 eV wider than the measured one, and in 44 magnetic insulators of 3d metals it missed by 0.7 eV on average."}, "notes": ["HSE06's band edges were sought on its k-mesh, at points where the ground state's bands lie at or near their edges, and where its own levels pointed to a narrower gap. So a place that symmetry doesn't fix is usually taken from those bands, and is only rough.", "Coordinates of k are in the reciprocal axes of the conventional cell.", "The remaining notes are on the crystal's structure and ground state.", "Without a U, r²SCAN can turn an insulating oxide or halide with moments into a metal.", "r²SCAN can give a metal moments that are too large, or that the real one lacks, and can choose the wrong order."], "caution": "Some of these results are doubtful; see the notes after them.", "values": {"band_gap_eV": 1.1, "gap_type": "indirect", "valence_top_at": "near k = (0.28, 0.2, 0.3)", "conduction_bottom_at": "near k = (0.1, 0.12, 0.18)", "least_direct_gap_eV": 1.18, "least_direct_gap_at": "near k = (0.26, 0.16, 0.29)"}, "structure": {"cell": {"a": 12.233, "b": 4.71, "c": 5.26, "beta": 102.38}, "sites": [["Ru", "8f", 0.1407, 0.2443, 0.2817], ["O", "4e", 0, 0.413, 0.25], ["O", "8f", 0.1019, 0.0674, 0.9633], ["O", "8f", 0.201, 0.4179, 0.6335]], "relaxed_in": "r²SCAN", "starting_structure": "a calculated one from the Alexandria database"}, "ground_state": {"method": "r²SCAN", "program": "dft", "energy_above_hull_meV_per_atom": 0, "band_gap_eV": 0.0, "magnetic_order": "antiferromagnetic"}, "notes_on_the_results": {"notes": ["At their nearest, the two edges' k-points lie 0.22 Å⁻¹ apart.", "HSE06 can hold up moments and open a false gap in a compound of a 4d or 5d metal that is really a metal, as many ruthenates and molybdates are.", "The structure was relaxed as a metal's, since r²SCAN leaves it no gap.", "The remaining notes are on the crystal's structure and ground state.", "The ground state leaves out spin–orbit coupling, which is strong on Ru, and can change or remove the moments, and with them the order and any gap."]}, "run_times": {"this_property": ["HSE06 single point with band energies (14 atoms, 100 k-points, bands at 9 k-points, spin-polarised): 80 s on 16 vCPUs (AMD EPYC)."]}}